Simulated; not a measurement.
{"formula": "C6H13InO3", "space_group": "P1", "property": "Bader charges", "method": {"name": "r²SCAN+rVV10, with Bader's analysis of the density", "program": "our DFT code", "known_error": "In our tests on over 100 crystals, our DFT code's and VASP's mean charges of an element differed by 0.01 e in the median, and by about 0.3 e at most, in perchlorates, where our DFT code's match a calculation with all the electrons."}, "notes": ["Sites are numbered by element in the order of the structure's list, and are given only where an element's atoms differ by 0.05 e or more.", "A Bader charge is not an oxidation state: in a salt it's usually smaller, and in an alloy it also counts how the atoms share the space.", "Our own script averages the atoms' charges, and gives any maximum of the density on a bond between two like atoms of a non-metal or metalloid to those atoms.", "The remaining notes are on the crystal's structure and ground state.", "In a crystal of molecules, the gap in r²SCAN+rVV10 was typically 35 to 45% narrower than by G₀W₀ in our tests."], "structure": {"cell": {"a": 6.816, "b": 8.038, "c": 8.279, "alpha": 76.13, "beta": 84.44, "gamma": 86.77}, "sites": [["In", "1a", -0.0057, 0.005, 0.0008], ["In", "1a", 0.2885, 0.7656, 0.7551], ["H", "1a", 0.0224, 0.1822, 0.3476], ["H", "1a", 0.0279, 0.6312, 0.5945], ["H", "1a", 0.0107, 0.6576, 0.3079], ["H", "1a", -0.0184, 0.5576, 0.8133], ["H", "1a", 0.0363, 0.4974, 0.1933], ["H", "1a", 0.163, -0.006, 0.4256], ["H", "1a", 0.1392, 0.3131, 0.0259], ["H", "1a", 0.1682, 0.2022, 0.6014], ["H", "1a", 0.1725, 0.4783, 0.3697], ["H", "1a", 0.1723, 0.4576, 0.7051], ["H", "1a", 0.2811, 0.1376, 0.1358], ["H", "1a", 0.3134, 0.2006, 0.9153], ["H", "1a", 0.3608, 0.7335, 0.2242], ["H", "1a", 0.5542, 0.9326, 0.5041], ["H", "1a", 0.5122, 0.0463, 0.664], ["H", "1a", 0.5091, 0.3884, 0.6203], ["H", "1a", 0.6204, 0.5523, 0.4568], ["H", "1a", 0.5938, 0.2477, 0.0756], ["H", "1a", 0.604, 0.9366, 0.0476], ["H", "1a", 0.673, 0.8625, 0.692], ["H", "1a", 0.6857, 0.5199, 0.6683], ["H", "1a", 0.6921, 0.2234, 0.2745], ["H", "1a", 0.7014, 0.87, 0.2458], ["H", "1a", 0.7483, 0.7429, 0.0971], ["H", "1a", 0.7839, 0.3815, 0.0949], ["H", "1a", 0.9018, 0.9915, 0.4571], ["C", "1a", 0.0298, 0.0692, 0.4505], ["C", "1a", 0.0404, 0.1183, 0.616], ["C", "1a", 0.0973, 0.5798, 0.7102], ["C", "1a", 0.1154, 0.568, 0.2625], ["C", "1a", 0.2047, 0.1869, 0.0234], ["C", "1a", 0.2806, 0.6679, 0.1487], ["C", "1a", 0.4339, 0.5464, 0.0886], ["C", "1a", 0.5371, 0.9189, 0.6391], ["C", "1a", 0.6425, 0.4596, 0.5733], ["C", "1a", 0.6551, 0.3122, 0.1596], ["C", "1a", 0.7299, 0.874, 0.1129], ["C", "1a", 0.8654, 0.2302, 0.6608], ["O", "1a", 0.0565, 0.9754, 0.7471], ["O", "1a", 0.2122, 0.7838, 0.0119], ["O", "1a", 0.4847, 0.5547, 0.9414], ["O", "1a", 0.5092, 0.4311, 0.2112], ["O", "1a", 0.7991, 0.3435, 0.5321], ["O", "1a", 0.7972, 0.219, 0.8047]], "relaxed_in": "r²SCAN+rVV10", "starting_structure": "a measured one from the Crystallography Open Database"}, "values": {"mean_charges_e": {"In": 1.52, "H": 0.02, "C": 0.31, "O": -1.22}, "charges_of_unlike_sites_e": {"H1": 0.03, "H2": 0.0, "H3": 0.02, "H4": 0.01, "H5": 0.01, "H6": 0.0, "H7": 0.0, "H8": 0.01, "H9": 0.03, "H10": -0.01, "H11": 0.0, "H12": 0.01, "H13": 0.03, "H14": -0.01, "H15": 0.0, "H16": 0.05, "H17": 0.06, "H18": 0.09, "H19": 0.03, "H20": 0.03, "H21": 0.09, "H22": 0.06, "H23": -0.01, "H24": 0.0, "H25": 0.05, "H26": 0.03, "C1": -0.02, "C2": 0.64, "C3": -0.41, "C4": -0.01, "C5": -0.41, "C6": 0.65, "C7": 1.62, "C8": -0.42, "C9": 0.41, "C10": 0.4, "C11": -0.41, "C12": 1.63, "O1": -1.24, "O2": -1.26, "O3": -1.25, "O4": -1.16, "O5": -1.16, "O6": -1.25}, "mean_basin_volumes_Å3": {"In": 17.4, "H": 7.2, "C": 9.6, "O": 15.0}}, "ground_state": {"method": "r²SCAN+rVV10", "program": "our DFT code", "energy_above_hull_meV_per_atom": 198, "magnetic_order": "none"}, "notes_on_the_results": {"notes": ["The basins leave out 2% of the cell, where the density is under 0.001 electrons per bohr³.", "The remaining notes are on the crystal's structure and ground state.", "Its volume ends 7% smaller than in the measured structure from which it began. The calculation leaves out thermal and zero-point expansion."]}, "run_times": {"this_property": ["Our DFT code, r²SCAN+rVV10 single point with Bader charges (46 atoms, 96 k-points): 38 s on 16 vCPUs (AMD EPYC)."]}}